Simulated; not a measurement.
{"property": "capture of carriers at a defect's level", "host": "α-quartz SiO₂", "formula": "SiO2", "space_group": "P3_221", "defect": "C on a site of O next to N on a site of O", "symbol": "C_O–N_O", "level": "(+1/0)", "series": ["Capture at the levels of C_O–N_O in α-quartz SiO₂", "Capture at the (+1/0) level of C_O in α-quartz SiO₂, alone and with a neighbouring defect", "Capture at the (+1/0) level of N_O in α-quartz SiO₂, alone and with a neighbouring defect"], "method": "Every value is calculated by DFT, and not measured, in our plane-wave PAW DFT code. Each is under its method's name: the screened hybrid HSE06; DD-r²SCAN, which is r²SCAN with a share of 1/ε∞ = 0.417 of unscreened exact exchange; the middle-range hybrid HISS; or plain r²SCAN, whose gap is too narrow. The cell has 144 sites, on r²SCAN's lattice, with one mean-value k-point and smooth cutoffs centred on 510 eV (HSE06 and HISS) and 540 eV (DD-r²SCAN and r²SCAN). Each charge's start came from a search of many sites, shapes and spins in r²SCAN and HSE06, on an earlier build. HSE06 relaxed those starts. To find two states that a downhill path joins, one charge's structure is then given the other charge and relaxed. Each method relaxed both states at those spins, and followed each along the line through the minima, with closed shells kept unpolarised. Lower electronic states were searched for at both minima's structures, and not at the other points. The points take a looser SCF tolerance than the default, which moved a test's energy by under 0.2 meV. Where the carrier leaves its orbital on the defect, the difference of the two curves is extended as a straight line. Levels have Kumagai and Oba's correction (Phys. Rev. B 89, 195205), and count from that method's own band edges. The ions beyond the cell are added, as a second vibration that a point charge displaces, to the relaxation energies, Huang–Rhys factors, light, barriers and cross-sections. Cross-sections follow Alkauskas, Yan and Van de Walle (Phys. Rev. B 90, 075202), on each method's anharmonic curves. All take HSE06's electron–phonon coupling with the bands within 26 meV of the edge, uncorrected for the cell's charge, and a point charge's Sommerfeld factor at HSE06's harmonic mean mass. That analysis is by our own code. There is no spin–orbit coupling, dispersion term, vibrational entropy or narrowing of the gap by vibrations.", "lab_check": {"result": "This kind missed most of the marks that were set before it was compared with measurements. Only its levels passed. The figures are HSE06's, mostly for Si, Ge and GaN, and no gate oxide or silicon nitride was checked.", "levels": "Passed in HSE06 and DD-r²SCAN, and missed in the other two. 55 of 57 were found, and missed by 0.13 eV on average (10% of the gap), and by up to 0.67. DD-r²SCAN's missed by 0.13, HISS's by 0.18 and r²SCAN's by 0.28. Differences within a host missed by 0.14 eV, which is 90% of their mean size, though those over 0.2 eV had the right sign in 93% of pairs. The only three in oxides (Ga₂O₃ and ZnO) were all about 0.4 eV too shallow (34 to 71% of their depth). HSE06's gaps of GaN and AlN are 8% too narrow, and the other hybrids' 5 to 16% too wide. Oxides' gaps may be further off.", "relaxation_energies": "Missed. 20 were too large by 0.17 eV on average (53% of the measured mean), as an offset and not a factor, and the other hybrids' were larger still. In GaN about 0.07 eV of that comes from how the measured ones are defined. Changes within a host were good to 28%, and those over 0.1 eV had the right sign in 96% of pairs. Ten phonon energies were 37% too low, largely as they leave out the ions beyond the cell.", "light": "Missed. All 16 energies were too low, by 0.45 eV on average (17%; DD-r²SCAN's missed by 12% and HISS's by 11%) and by up to 1.3 in ZnO, though changes over 0.2 eV within a host all had the right sign. Ten widths in GaN were within 11% on average, but their order was unreliable.", "cross_sections": "Missed badly. 30 of 44 got a value. The 16 that release under three times their relaxation energy were off by a median factor of 10, and by up to 10⁵. The other 14 were off by a median factor of about 6,000, and by up to 10¹⁰ or more, nearly all too low, as were all 7 at attractive centres.", "barriers": "Missed. The cross-sections' own had a value for only 11, which missed by 0.02 eV on average, or as much as their size. Of the 16 classical barriers on the curves, 8 were under 0.1 eV, and the rest were 0.12 to 2.3 eV. So a high barrier or a small cross-section here doesn't show that the real capture is slow."}, "known_error": "A random sample, of 69 levels of 25 defects, was repeated in HSE06 in a cell about twice as large, at one k-point. In gaps over 2 eV the levels moved by 0.3% of the gap on average, the relaxation energies by 1.5% of their mean and the barriers by 5% of theirs. In narrower gaps those were 1.3%, 7% and 27%, the last mostly in a few cases. Cross-sections typically moved under twofold, but at worst by over 10⁵ (in Ge). By the later, fuller set of those repeats, about one in nine distances between the minima, and one in seven Huang–Rhys factors, moved by 10% or more. Searching 26 crossings in all coordinates changed their barriers by about 20% of their mean, and lowered 5 by over 0.1 eV. In a small cell, VASP's HSE06 repeated 172 sums of the two relaxation energies to 0.3% of their mean in the wider gaps, and to 0.5% in the narrower. In one more it ended in another electronic state, and was 55% higher. A barrier that rests on an extended curve is rough. Searching 61 defects again, with three times the random moves, found a lower state at 7 of their 183 stable charges (4%).", "definitions": "Q is the mass-weighted distance along the straight line from the higher charge's minimum (x = 0) to the lower's (x = 1). A charge's relaxation energy is its energy at the other's structure above its own minimum. Its phonon energy is from the cell's curvature along Q about that minimum, and its Huang–Rhys factor counts the phonons in its relaxation. A barrier on the curves is the least classical energy at which the two states meet, with the carrier at its band's edge. Tunnelling or a crossing off the line can make a real activation energy far lower, and a repulsive centre's field adds to it. Marcus's is (released − λ)²/4λ, for the mean relaxation energy λ, where the two are within twofold. A capture is inverted if it releases more than the final charge's relaxation energy. Light's energies are vertical ones, between the level and that band's edge. They're given where they lie in the gap and both charges keep the carrier on the defect, and don't show that it glows. A width is at half height, for a Gaussian. It takes one vibration along the line for all those in the cell, and so is narrower than they would give wherever soft and stiff ones both take part. A cross-section is for direct capture by many phonons alone, into one final structure, and is the coefficient over √(3kT/m), with the density-of-states mass. It leaves out capture through excited or hydrogen-like states, other vibrations, Auger capture and light, so a real one can be far larger. The carrier is taken to be in its band, though many oxides trap holes by themselves. A host's atom between the sites, with an empty site beside it, has sometimes just swung aside by about 1 Å, with its bonds whole. A small v is a vacancy.", "notes_with_values_in_HSE06_unless_they_name_another_method": ["Some of these results are doubtful; see the notes after them."], "band_gap_eV": {"HSE06": 7.82, "DD-r²SCAN": 10.58, "HISS": 8.97, "r²SCAN": 6.61}, "level_above_valence_band_eV": {"HSE06": 3.48, "DD-r²SCAN": 4.98, "HISS": 4.07, "r²SCAN": 2.59}, "distance_between_the_minima_u½Å": {"HSE06": 1.64, "DD-r²SCAN": 1.66, "HISS": 1.65, "r²SCAN": 1.64}, "longest_move_of_an_atom_Å": {"HSE06": 0.1, "DD-r²SCAN": 0.1, "HISS": 0.1, "r²SCAN": 0.1}, "part_of_each_relaxation_energy_from_ions_beyond_the_cell_eV": 0.33, "states": [{"charge": 1, "net_spin_μB": 0, "structure_in_HSE06": "One C lies between the sites, with 1 N at 1.32 Å and 2 Si at 1.95 to 1.97 Å. One N lies 0.66 Å from a 2-fold site of O, with 1 C at 1.32 Å and 2 Si at 1.84 to 1.90 Å. A 2-fold site of O is empty, 1.46 Å from the C and 2.75 Å from the N. Those two atoms are 1.32 Å apart.", "relaxation_energy_eV": {"HSE06": 1.41, "DD-r²SCAN": 1.54, "HISS": 1.51, "r²SCAN": 1.34}, "phonon_energy_meV": {"HSE06": 59, "DD-r²SCAN": 62, "HISS": 61, "r²SCAN": 58}, "Huang_Rhys_factor": {"HSE06": 21.0, "DD-r²SCAN": 22.0, "HISS": 22.0, "r²SCAN": 20.0}}, {"charge": 0, "net_spin_μB": 1, "structure_in_HSE06": "One C lies between the sites, with 1 N at 1.45 Å and 2 Si at 1.86 to 1.87 Å. One N lies 0.57 Å from a 2-fold site of O, with 1 C at 1.45 Å and 2 Si at 1.75 to 1.77 Å. A 2-fold site of O is empty, 1.41 Å from the C and 2.83 Å from the N. Those two atoms are 1.45 Å apart.", "relaxation_energy_eV": {"HSE06": 1.45, "DD-r²SCAN": 1.56, "HISS": 1.53, "r²SCAN": 1.41}, "phonon_energy_meV": {"HSE06": 60, "DD-r²SCAN": 61, "HISS": 61, "r²SCAN": 58}, "Huang_Rhys_factor": {"HSE06": 21.0, "DD-r²SCAN": 23.0, "HISS": 22.0, "r²SCAN": 21.0}}], "electron_capture": {"reaction": "C_O–N_O(+1) + e⁻ → C_O–N_O(0)", "centre": "attractive", "energy_released_eV": {"HSE06": 4.34, "DD-r²SCAN": 5.6, "HISS": 4.9, "r²SCAN": 4.02}, "barrier_rests_on_an_extended_curve_in": "r²SCAN", "barrier_on_the_curves_eV": {"DD-r²SCAN": "over 2.5"}, "Marcus's_barrier_eV": {"HSE06": 1.48, "DD-r²SCAN": "over 2.5", "HISS": 1.88, "r²SCAN": 1.26}, "emitted_light_eV": {"HSE06": 2.89, "DD-r²SCAN": 4.04, "HISS": 3.37, "r²SCAN": 2.6}, "its_width_at_0_K_eV": {"HSE06": 0.77, "DD-r²SCAN": 0.8, "HISS": 0.79, "r²SCAN": 0.76}, "absorbed_light_that_frees_the_carrier_eV": {"HSE06": 5.75, "DD-r²SCAN": 7.14, "HISS": 6.41, "r²SCAN": 5.36}, "doubts_on_the_cross_section": "An attractive centre often captures much faster through its hydrogen-like states.", "direct_multiphonon_cross_section_at_300_K_cm²": {"HSE06": 3.7e-24, "DD-r²SCAN": "under 1e-24", "HISS": "under 1e-24", "r²SCAN": 1e-22}, "in_HSE06": {"coupling_eV_per_u½Å": 0.013, "coupling_taken_at": "C_O–N_O(0)", "Sommerfeld_factor_at_300_K": 25.0, "coefficient_at_300_K_cm³_per_s": 6.2e-17, "cross_section_cm²": {"150 K": 1.9e-24, "450 K": 2e-23}, "its_activation_energy_near_300_K_eV": 0.07}}, "hole_capture": {"reaction": "C_O–N_O(0) + h⁺ → C_O–N_O(+1)", "centre": "neutral", "energy_released_eV": {"HSE06": 3.48, "DD-r²SCAN": 4.98, "HISS": 4.07, "r²SCAN": 2.59}, "Marcus's_barrier_eV": {"HSE06": 0.74, "DD-r²SCAN": 1.9, "HISS": 1.07, "r²SCAN": 0.27}, "emitted_light_eV": {"HSE06": 2.07, "DD-r²SCAN": 3.44, "HISS": 2.56, "r²SCAN": 1.25}, "its_width_at_0_K_eV": {"HSE06": 0.75, "DD-r²SCAN": 0.79, "HISS": 0.78, "r²SCAN": 0.72}, "absorbed_light_that_frees_the_carrier_eV": {"HSE06": 4.93, "DD-r²SCAN": 6.54, "HISS": 5.6, "r²SCAN": 4.0}, "direct_multiphonon_cross_section_at_300_K_cm²": {"HSE06": 1.7e-21, "DD-r²SCAN": "under 1e-24", "HISS": 1.4e-23, "r²SCAN": 3.3e-18}, "in_HSE06": {"coupling_eV_per_u½Å": 0.0096, "coupling_taken_at": "C_O–N_O(+1)", "Sommerfeld_factor_at_300_K": 1.0, "coefficient_at_300_K_cm³_per_s": 9.8e-15, "cross_section_cm²": {"150 K": 1e-21, "450 K": 5.1e-21}, "its_activation_energy_near_300_K_eV": 0.05}}, "agreement_between_methods": {"the_level_lies": {"in the gap's lower half": "HSE06, DD-r²SCAN, HISS and r²SCAN"}, "the_lower_barrier_on_the_curves_is": {"the hole's": "HSE06, DD-r²SCAN, HISS and r²SCAN"}, "the_electron's_capture_is": {"inverted": "HSE06, DD-r²SCAN, HISS and r²SCAN"}, "the_hole's_capture_is": {"inverted": "HSE06, DD-r²SCAN, HISS and r²SCAN"}, "range_of_λ_among_the_hybrids_as_percent_of_its_mean": 8}, "atoms_in_HSE06": {"orbital_that_takes_the_carrier": "By Löwdin's projections at x = 0.5 and one k-point, which can make like atoms differ, it has 57% on C1 (mostly p) and 24% on N1 (mostly p), and 0% on the half of the atoms that is furthest from the defect.", "bonds_and_near_distances_that_change_most_Å_from_+1_to_0": ["C1–N1 1.322 → 1.453", "Si3–N1 1.895 → 1.766", "Si4–C1 1.966 → 1.872", "Si1–N1 1.839 → 1.750", "Si2–C1 1.947 → 1.859", "Si5–O1 1.635 → 1.610"], "columns": "atom | place at x = 0, in Å from the defect's middle | move to x = 1, in Å | moments at x = 0 and 1, in μB | Bader charges likewise", "nearest_atoms": ["C1 | -0.07 -0.08 -0.10 | 0.04 0.04 -0.01 | 0.00 0.53 | -0.49 -1.15", "N1 | -1.14 -0.49 0.55 | -0.08 0.02 0.05 | 0.00 0.18 | -1.77 -1.87", "Si2 | -0.17 1.14 -1.62 | 0.01 -0.02 0.06 | 0.00 0.07 | 3.25 3.24", "Si3 | -2.96 -0.64 0.07 | 0.07 -0.02 0.03 | 0.00 0.03 | 3.30 3.30", "O1 | 1.74 -2.01 -0.89 | 0.03 -0.04 0.00 | 0.00 0.02 | -1.66 -1.68", "Si5 | 2.74 -3.11 -1.58 | 0.01 -0.01 0.00 | 0.00 0.00 | 3.35 3.35"]}, "curves_in_HSE06": {"columns": "x | Q in u½Å | the cell's energy in eV above its own minimum, of C_O–N_O(+1) | of C_O–N_O(0). Brackets mark a point that the curve leaves out, as one charge's electrons are changing their state there or before it, and a dash one that wasn't obtained.", "points": ["-1.46 | -2.38 | 2.620 | (6.723)", "-1.09 | -1.78 | 1.414 | 4.939", "-0.73 | -1.19 | 0.610 | 3.342", "-0.36 | -0.59 | 0.145 | 2.061", "0.00 | 0.00 | 0.000 | 1.117", "0.25 | 0.41 | 0.069 | 0.629", "0.50 | 0.82 | 0.273 | 0.280", "0.75 | 1.23 | 0.610 | 0.070", "1.00 | 1.64 | 1.078 | 0.000", "1.35 | 2.21 | 1.960 | 0.143", "1.72 | 2.82 | 3.157 | 0.605", "2.09 | 3.42 | 4.627 | 1.407", "2.48 | 4.05 | 6.382 | 2.608"]}, "host_crystal": {"primitive_cell_Å": ["4.9192 0.0000 0.0000", "-2.4596 4.2602 0.0000", "0.0000 0.0000 5.4160"], "supercell_matrix": [[-2, 1, 0], [-2, -3, 0], [2, 1, 2]], "nearest_image_Å": 13, "means_over_directions_in_r²SCAN": {"optical_permittivity": 2.4, "static_permittivity": 4.5, "mean_longitudinal_optical_phonon_meV": 124}, "masses_of_one_band_and_valley_in_HSE06": {"electron": {"density_of_states": 0.49, "harmonic_mean": 0.49}, "hole": {"density_of_states": 4.2, "harmonic_mean": 3.0}}}, "notes_on_the_results": {"notes_with_values_in_HSE06_unless_they_name_another_method": ["In C_O–N_O(+1), C has left its site.", "In C_O–N_O(0), C has left its site.", "A level that involves a strongly relaxed state can depend on the cell. "]}, "run_times": ["HSE06 relaxation and search for lower electronic states in our DFT code, 3 runs (144 atoms): 20 to 26 s each on one H100.", "HSE06 in our DFT code: both charges' relaxations, the points of both curves, and the searches for lower electronic states (144 atoms): 139 s on one H100.", "HSE06 relaxation of the perfect supercell, and band edges in the primitive cell, in our DFT code (144 atoms): 15 s on one H200.", "HSE06 electron–phonon couplings with the band edges in our DFT code (144 atoms): 108 s on one H100.", "DD-r²SCAN in our DFT code: both charges' relaxations, the points of both curves, and the searches for lower electronic states (144 atoms): 189 s on one H100.", "DD-r²SCAN relaxation of the perfect supercell, and band edges in the primitive cell, in our DFT code (144 atoms): 14 s on one H200.", "HISS in our DFT code: both charges' relaxations, the points of both curves, and the searches for lower electronic states (144 atoms): 168 s on one H100.", "HISS relaxation of the perfect supercell, and band edges in the primitive cell, in our DFT code (144 atoms): 24 s on one H200.", "r²SCAN in our DFT code: both charges' relaxations, the points of both curves, and the searches for lower electronic states (144 atoms): 604 s on 32 vCPUs (AMD EPYC 9755).", "r²SCAN relaxation of the perfect supercell, and band edges in the primitive cell, in our DFT code (144 atoms): 10 s on 32 vCPUs (AMD EPYC)."]}